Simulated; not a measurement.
{"material": "amorphous SiO₂/largely crystalline HfO₂ with an oxide layer of 50% Ag and 50% V", "family": "dipole layers between amorphous silica and largely crystalline hafnia", "design": {"dopant": "Ag", "codopant": "V", "share": 50}, "added_cations_1e14_per_cm2": {"Ag": 3.63, "V": 3.63}, "method": "Learned potentials made this structure. NEP89 quenched the two films, and PET-MAD relaxed them, and then, with every mass set to 25 u, melted the middle of the stack at 5000 K, held it at 3200 K for 4.5 ps, cooled it to 1400 K in 9 ps and then to 100 K, and relaxed it. r²SCAN at 500 eV (PAW, Γ point, dipole correction) then relaxed it for up to 12 steps, towards 0.12 eV/Å. Atoms tagged 0 stayed where the potentials put them, and those tagged 2 moved as one body. The undoped stacks' and crystalline oxides' values were calculated beforehand in the DFT code, with the same PAW files. A threshold shift is the vacuum step of a blank, which is the same stack with a layer of HfO₂, less this stack's.", "check_against_measurements": "This method missed its check: for six elements, differences between mean shifts were 0.32 V off, where 0.25 was allowed and predicting no change gives 0.44. That supports a large change's direction, and not its size. The other quantities are unchecked. No measured shift was compared for Ag. No measured shift was compared for V.", "limits": "There is no silicon channel, gate metal or fixed charge, and the layer was put at the interface by hand. The potentials have no explicit long-range electrostatics. PET-MAD's energies favour large dipoles more than r²SCAN's do, so it probably exaggerates differences between layers. The slab's free faces can set its gap. The melt's height is fixed by an assumed volume for each oxide, which the added thickness mostly repeats.", "note": "This is one small glass. Its step scatters from glass to glass by 0.6 to 1.2 V, depending on the layer, so only the mean of many is a prediction. A state's shares are as the DFT code divides it among the atoms, and another division would give other shares.", "zero_of_the_shifts": "The blank only adds HfO₂ to HfO₂, which should shift nothing, yet its vacuum step lies 0.26 ± 0.05 V from that of the stack with no layer, for an unknown cause. So the zero of these shifts is unsure by about that much, and those from the blank were mostly more negative than the measured ones.", "threshold_shift_of_all_cells_V": {"mean": -0.588, "standard_error": 0.077, "cells": 123, "mean_from_the_stack_with_no_layer": -0.32}, "r2SCAN": {"vacuum_step_hafnia_less_silica_eV": -2.618, "slab_gap_eV": 1.339, "highest_filled_state_shares": {"O": 0.84, "Si": 0.03, "Hf": 0.0, "Ag": 0.12, "V": 0.0}, "lowest_empty_state_shares": {"O": 0.25, "Si": 0.0, "Hf": 0.03, "Ag": 0.01, "V": 0.71}, "threshold_shift_V": 0.991, "largest_force_left_eV_per_angstrom": 0.095, "dopants": {"Ag": {"effective_coordination_number": 3.77, "oxygen_bond_angstrom": 2.311, "share_of_its_oxygens_on_Si": 0.41, "share_of_its_oxygens_on_Hf": 0.41}, "V": {"effective_coordination_number": 3.71, "oxygen_bond_angstrom": 1.708, "share_of_its_oxygens_on_Si": 0.0, "share_of_its_oxygens_on_Hf": 0.67}}, "Si_O_Si_bridges": 47, "oxygens_on_one_Si": 3, "O_O_bonds": 0}, "structure_from_the_learned_potentials": {"cell_angstrom": [10.5, 10.5, 29.0], "elements": "O O O Si O Si Si Si O O O O O O Si O Si Si O O O O O O Si O Si O O Si Si Si O Si O O O Si Si O O O O O O O O Si O O O Si O Si O O O O O O Si O Si O Si O Si O Si O Si O O O O O O O Hf O O O O O O Hf Hf Hf O Hf O Hf O O Hf O O O O O O O O O O Hf O O Hf O O O O Hf O Hf Hf O O O O Hf O Hf O O Hf O O O Hf Hf O O Hf Hf Hf Hf O Hf Hf O O Hf O O O O O Ag Ag O V O V V O O O Ag O O V Ag", "tags": "10100011111111100111100011000101010111110011101110101110000000100111000011211211212212221111122212121121122211221111222221211221111121222221222111111111111111111111", "positions_angstrom": [[5.692, 7.885, 11.251], [4.009, 0.845, 5.609], [1.339, 1.362, 11.646], [4.506, 9.771, 5.724], [3.148, 3.468, 6.077], [2.521, 4.906, 6.673], [3.003, 5.025, 9.57], [9.058, 2.979, 9.143], [5.561, 10.474, 12.263], [9.749, 5.437, 11.213], [9.836, 2.566, 12.787], [10.406, 8.902, 12.027], [1.458, 5.468, 9.777], [8.407, 7.174, 12.366], [5.262, 1.454, 12.908], [4.399, 2.02, 7.97], [7.486, 9.611, 5.916], [4.181, 2.378, 9.534], [10.281, 3.995, 16.542], [3.656, 1.01, 10.295], [7.775, 9.555, 11.624], [7.993, 0.663, 5.774], [10.472, 0.589, 6.159], [8.596, 8.468, 5.502], [6.205, 9.446, 11.201], [6.447, 5.403, 10.354], [9.773, 7.464, 6.057], [3.448, 8.718, 5.013], [9.188, 4.302, 8.187], [2.778, 0.651, 11.612], [3.411, 1.947, 6.672], [8.66, 5.542, 12.436], [0.634, 7.739, 5.168], [0.424, 2.682, 11.6], [2.069, 1.305, 7.33], [2.485, 9.524, 11.774], [1.459, 6.838, 11.992], [8.927, 8.459, 11.486], [0.849, 5.503, 11.251], [7.898, 3.092, 10.213], [2.666, 6.396, 5.965], [0.243, 10.16, 8.554], [9.129, 8.285, 9.882], [2.991, 3.441, 9.905], [1.285, 4.096, 12.016], [9.349, 5.873, 5.984], [5.935, 9.869, 9.651], [1.351, 8.398, 11.439], [1.23, 8.215, 9.832], [8.902, 1.745, 8.053], [5.49, 3.187, 9.88], [9.834, 4.478, 6.698], [3.966, 6.058, 10.36], [6.612, 3.777, 10.982], [10.4, 2.79, 10.074], [1.863, 9.152, 6.853], [10.144, 7.732, 7.634], [6.03, 9.548, 5.143], [9.42, 3.087, 5.893], [0.948, 4.583, 6.847], [9.185, 1.55, 6.452], [3.348, 5.159, 8.03], [5.486, 6.665, 10.147], [7.209, 9.273, 7.479], [2.166, 7.961, 5.739], [5.94, 2.678, 12.151], [10.421, 8.606, 8.948], [7.39, 7.07, 15.324], [1.078, 0.036, 7.215], [4.611, 9.432, 7.322], [5.838, 8.989, 8.277], [5.655, 7.423, 8.665], [3.515, 9.755, 18.395], [3.312, 1.182, 19.941], [1.668, 4.327, 23.934], [3.401, 7.784, 16.749], [5.655, 8.006, 20.319], [4.107, 0.818, 23.984], [6.12, 2.672, 16.127], [1.706, 9.74, 15.25], [1.703, 2.58, 21.978], [5.991, 0.876, 20.331], [1.667, 0.827, 23.931], [6.92, 7.821, 23.935], [3.204, 4.123, 20.435], [5.545, 4.321, 22.461], [0.296, 4.324, 22.459], [8.213, 6.07, 23.559], [8.773, 6.071, 17.508], [7.591, 2.325, 19.816], [0.646, 9.259, 18.951], [2.344, 5.819, 19.813], [0.438, 6.362, 19.007], [4.11, 4.32, 23.985], [5.544, 0.819, 22.462], [9.357, 0.823, 23.987], [9.373, 2.531, 18.654], [1.705, 9.572, 21.977], [5.509, 1.632, 14.5], [9.36, 4.322, 23.985], [7.982, 4.341, 19.71], [8.509, 0.485, 19.834], [9.676, 2.575, 22.169], [0.236, 1.731, 15.41], [9.794, 9.964, 16.959], [8.211, 9.57, 23.56], [9.681, 9.575, 22.171], [4.428, 2.57, 22.171], [7.103, 9.398, 19.867], [0.613, 7.445, 16.273], [6.955, 6.072, 21.976], [9.679, 6.072, 22.166], [2.545, 7.093, 14.356], [1.972, 2.708, 19.885], [2.321, 3.401, 15.569], [10.008, 7.801, 18.002], [8.21, 2.572, 23.562], [4.429, 9.569, 22.169], [6.956, 9.566, 21.978], [6.919, 4.324, 23.932], [1.669, 7.82, 23.928], [4.829, 0.832, 18.568], [1.706, 6.068, 21.973], [10.125, 0.632, 18.642], [0.427, 4.17, 20.343], [4.43, 6.07, 22.169], [0.294, 0.825, 22.462], [5.991, 9.677, 18.245], [0.733, 0.9, 20.352], [6.575, 2.172, 18.13], [9.48, 3.27, 14.593], [9.7, 4.577, 18.701], [9.361, 7.82, 23.981], [4.391, 1.87, 16.96], [0.296, 7.821, 22.457], [5.548, 7.819, 22.462], [2.96, 6.069, 23.557], [2.959, 2.571, 23.56], [4.109, 7.819, 23.985], [4.51, 7.931, 18.539], [2.961, 9.568, 23.559], [6.953, 2.57, 21.979], [6.916, 0.82, 23.932], [2.262, 9.808, 19.949], [9.585, 9.994, 14.301], [7.466, 4.505, 12.322], [7.954, 2.499, 15.404], [6.18, 7.031, 17.681], [4.021, 5.994, 18.801], [6.046, 5.406, 19.617], [2.245, 4.963, 14.014], [1.334, 1.666, 17.911], [2.154, 7.986, 15.652], [3.584, 1.345, 12.86], [7.152, 6.154, 16.63], [0.08, 10.495, 15.435], [9.381, 5.192, 13.883], [8.553, 8.288, 19.212], [1.777, 4.138, 18.208], [3.211, 0.96, 15.262], [2.816, 7.859, 20.022], [6.32, 4.645, 16.256], [1.301, 3.154, 16.831], [9.509, 7.587, 14.576]]}, "structure_after_r2SCAN": {"cell_angstrom": [10.5, 10.5, 29.0], "elements": "O O O Si O Si Si Si O O O O O O Si O Si Si O O O O O O Si O Si O O Si Si Si O Si O O O Si Si O O O O O O O O Si O O O Si O Si O O O O O O Si O Si O Si O Si O Si O Si O O O O O O O Hf O O O O O O Hf Hf Hf O Hf O Hf O O Hf O O O O O O O O O O Hf O O Hf O O O O Hf O Hf Hf O O O O Hf O Hf O O Hf O O O Hf Hf O O Hf Hf Hf Hf O Hf Hf O O Hf O O O O O Ag Ag O V O V V O O O Ag O O V Ag", "tags": "10100011111111100111100011000101010111110011101110101110000000100111000011211211212212221111122212121121122211221111222221211221111121222221222111111111111111111111", "positions_angstrom": [[5.713, 7.896, 11.256], [4.009, 0.845, 5.609], [1.347, 1.389, 11.69], [4.506, 9.771, 5.724], [3.148, 3.468, 6.077], [2.521, 4.906, 6.673], [3.012, 5.046, 9.569], [9.069, 2.979, 9.139], [5.582, 10.492, 12.269], [9.747, 5.481, 11.185], [9.819, 2.613, 12.761], [10.402, 8.899, 12.031], [1.464, 5.474, 9.766], [8.378, 7.216, 12.33], [5.28, 1.466, 12.922], [4.399, 2.02, 7.97], [7.486, 9.611, 5.916], [4.202, 2.375, 9.535], [10.254, 4.17, 16.522], [3.645, 1.02, 10.299], [7.784, 9.595, 11.609], [7.993, 0.663, 5.774], [10.472, 0.589, 6.159], [8.596, 8.468, 5.502], [6.212, 9.462, 11.196], [6.405, 5.393, 10.379], [9.773, 7.464, 6.057], [3.448, 8.718, 5.013], [9.188, 4.302, 8.187], [2.779, 0.668, 11.621], [3.411, 1.947, 6.672], [8.674, 5.597, 12.416], [0.634, 7.739, 5.168], [0.426, 2.702, 11.587], [2.069, 1.305, 7.33], [2.477, 9.542, 11.783], [1.464, 6.844, 11.988], [8.923, 8.492, 11.456], [0.845, 5.516, 11.232], [7.941, 3.12, 10.244], [2.666, 6.396, 5.965], [0.243, 10.16, 8.554], [9.129, 8.301, 9.866], [3.049, 3.47, 9.936], [1.276, 4.119, 12.005], [9.349, 5.873, 5.984], [5.926, 9.874, 9.649], [1.353, 8.408, 11.437], [1.226, 8.219, 9.835], [8.902, 1.745, 8.053], [5.545, 3.114, 9.897], [9.834, 4.478, 6.698], [3.949, 6.106, 10.359], [6.632, 3.777, 10.996], [10.424, 2.785, 10.054], [1.863, 9.152, 6.853], [10.144, 7.732, 7.634], [6.03, 9.548, 5.143], [9.42, 3.087, 5.893], [0.948, 4.583, 6.847], [9.185, 1.55, 6.452], [3.348, 5.159, 8.03], [5.48, 6.68, 10.149], [7.209, 9.273, 7.479], [2.166, 7.961, 5.739], [5.947, 2.721, 12.203], [10.424, 8.611, 8.937], [7.332, 7.171, 15.176], [1.078, 0.036, 7.215], [4.611, 9.432, 7.322], [5.838, 8.989, 8.277], [5.655, 7.423, 8.665], [3.485, 9.947, 18.336], [3.273, 1.375, 19.896], [1.634, 4.531, 23.869], [3.206, 7.895, 16.815], [5.618, 8.216, 20.253], [4.073, 1.022, 23.919], [6.114, 2.803, 16.074], [1.688, 9.931, 15.266], [1.669, 2.785, 21.912], [5.95, 1.082, 20.266], [1.633, 1.031, 23.866], [6.886, 8.026, 23.87], [3.159, 4.325, 20.395], [5.51, 4.525, 22.396], [0.262, 4.528, 22.394], [8.179, 6.274, 23.494], [8.707, 6.263, 17.43], [7.547, 2.518, 19.749], [0.6, 9.454, 18.881], [2.298, 6.01, 19.765], [0.398, 6.57, 18.912], [4.076, 4.524, 23.92], [5.51, 1.024, 22.397], [9.323, 1.027, 23.922], [9.348, 2.741, 18.649], [1.671, 9.776, 21.912], [5.53, 1.643, 14.521], [9.326, 4.526, 23.919], [7.908, 4.542, 19.605], [8.471, 0.683, 19.779], [9.642, 2.779, 22.104], [0.269, 1.945, 15.373], [9.743, 10.204, 16.893], [8.177, 9.774, 23.495], [9.647, 9.779, 22.106], [4.394, 2.774, 22.106], [7.061, 9.603, 19.794], [0.471, 7.638, 16.131], [6.92, 6.277, 21.91], [9.645, 6.277, 22.1], [2.564, 7.344, 14.308], [1.941, 2.906, 19.827], [2.307, 3.646, 15.514], [9.966, 8.0, 17.919], [8.176, 2.776, 23.496], [4.395, 9.773, 22.104], [6.922, 9.771, 21.913], [6.885, 4.528, 23.866], [1.635, 8.025, 23.863], [4.781, 1.029, 18.509], [1.671, 6.273, 21.907], [10.083, 0.839, 18.593], [0.396, 4.399, 20.275], [4.396, 6.274, 22.103], [0.259, 1.03, 22.396], [5.96, 9.88, 18.176], [0.696, 1.097, 20.292], [6.58, 2.301, 18.045], [9.458, 3.387, 14.526], [9.657, 4.782, 18.615], [9.327, 8.024, 23.916], [4.333, 2.124, 16.949], [0.262, 8.025, 22.391], [5.514, 8.023, 22.396], [2.926, 6.273, 23.492], [2.925, 2.776, 23.495], [4.075, 8.023, 23.92], [4.483, 8.117, 18.489], [2.927, 9.773, 23.494], [6.919, 2.774, 21.914], [6.882, 1.025, 23.866], [2.219, 9.995, 19.875], [9.614, 10.228, 14.221], [7.492, 4.539, 12.339], [7.957, 2.624, 15.401], [6.092, 7.232, 17.527], [4.036, 6.169, 18.811], [5.968, 5.423, 19.426], [2.37, 5.192, 13.906], [1.296, 1.885, 17.871], [2.067, 8.161, 15.615], [3.605, 1.349, 12.868], [7.1, 6.325, 16.528], [0.074, 10.71, 15.39], [9.418, 5.303, 13.858], [8.501, 8.5, 19.104], [1.776, 4.36, 18.154], [3.186, 1.137, 15.253], [2.763, 8.049, 19.962], [6.308, 4.783, 16.207], [1.302, 3.372, 16.782], [9.388, 7.837, 14.464]]}, "run_times": ["melt and quench of 2 cells with the learned potential PET-MAD, 64 runs (164 atoms): 2,254 to 5,257 s each on 4 vCPUs (AMD EPYC, Intel Xeon).", "r²SCAN relaxation, 126 runs (164 atoms): 85 to 1,202 s each on 16 vCPUs (AMD EPYC, Intel Xeon).", "HSE06 single point, 4 runs (164 atoms): 884 to 1,703 s each on 16 vCPUs (Intel Xeon)."]}